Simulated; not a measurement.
{"formula": "Eu2TeF2", "space_group": "I4/mmm", "property": "magnetic ground state among collinear orders", "method": {"name": "r²SCAN", "program": "dft", "known_error": "On compounds whose moments are Eu's in our tests, it told rightly whether a magnet has a net moment or is an antiferromagnet in 40 of 65, gave a net moment to 25 of the 51 antiferromagnets, and gave moments to all 6 that have no magnetic order. Its competing phases and elements may have used any of our builds. Put on one zero, their energies agreed within 0.13 meV per atom in nine of ten, but about one magnetic run in fifty ended in another state."}, "notes": ["The moments are spins alone, and a site's is that within a sphere whose radius is about 0.4 of its atom's shortest bond.", "The values with spin–orbit coupling rest on a further run, with no atom moved and the spins started along c. All the others leave it out.", "r²SCAN can make the volume of a compound of divalent Eu 5% too small.", "r²SCAN puts europium's filled 4f states too high, so the real gap may be much wider than r²SCAN's.", "The ground state's two gaps alone don't show whether spin–orbit coupling has inverted the bands.", "With spin–orbit coupling a gap in r²SCAN is usually too narrow, unless the bands are inverted, so it needn't be nearer the real one than the gap without."], "caution": "Some of these results are doubtful; see the notes after them.", "values": {"magnetic_order": "ferromagnetic", "kind_of_order_is_decided_in_this_method": false, "net_moment_μB_per_formula_unit": 14.0, "magnetisation_T": 1.47, "site_moments_μB": {"Eu": 6.75, "Te": -0.06}, "with_spin_orbit": {"sizes_of_spin_moments_μB": {"Eu": 6.72}, "net_spin_moment_μB_per_formula_unit": 13.96}, "without_it_on_the_same_k_points": {"sizes_of_spin_moments_μB": {"Eu": 6.75}, "net_spin_moment_μB_per_formula_unit": 14.0}, "list_of_orders": [{"order": "parallel spins", "energy_meV_per_magnetic_atom": 0}, {"order": "spins opposed in none of the Eu–Eu pairs at 3.73 Å, all at 4.04 Å and none at 6.91 Å", "energy_meV_per_magnetic_atom": 0.3}, {"order": "spins opposed in none of the Eu–Eu pairs at 3.73 Å, half at 4.04 Å and all at 6.91 Å", "energy_meV_per_magnetic_atom": 1.9}, {"order": "spins opposed in none of the Eu–Eu pairs at 3.73 Å, half at 4.04 Å and none at 6.91 Å", "energy_meV_per_magnetic_atom": 4.6}]}, "structure": {"cell": {"a": 4.115, "c": 13.064}, "sites": [["Eu", "4e", 0, 0, 0.3572], ["Te", "2a", 0, 0, 0], ["F", "4d", 0, 0.5, 0.25]], "relaxed_in": "r²SCAN", "starting_structure": "a calculated one, made by putting other elements into a structure from the Materials Project or the Crystallography Open Database and relaxing it with the learned potential PET-OMat"}, "ground_state": {"method": "r²SCAN", "program": "dft", "energy_above_hull_meV_per_atom": 3}, "notes_on_the_results": {"notes": ["By their coarse meshes of k-points, the list's energies can be several meV off.", "The magnetic order is undecided, since the lowest states are too close to rank with confidence. One of them has opposed spins and no net moment, and the values are for another. The pairs that Te bridges at over 140° are Eu–Te–Eu at 6.91 Å (180°).", "This is the lowest state found from nine collinear starts. The list's distances and energies, per Eu, are from rougher runs with fewer k-points, on the structure relaxed from parallel spins. With the full k-points, and relaxed only where that promised a gain, the best other state lies 0.3 meV per Eu higher. The gap depends on the order: in r²SCAN and on the same k-points, another state, with opposed spins and no net moment, has a gap that is 0.19 eV wider. In the rougher runs, an opposed order at +1.9 meV per Eu has a gap in r²SCAN that is 0.28 eV wider than parallel spins'. The list leaves out further states, from +5.8 up."]}}